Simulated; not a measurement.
{"material": "amorphous SiO₂/largely crystalline HfO₂ with an oxide layer of 50% Ho and 50% W", "family": "dipole layers between amorphous silica and largely crystalline hafnia", "design": {"dopant": "W", "codopant": "Ho", "share": 50}, "added_cations_1e14_per_cm2": {"Ho": 3.63, "W": 3.63}, "method": "Learned potentials made this structure. NEP89 quenched the two films, and PET-MAD relaxed them, and then, with every mass set to 25 u, melted the middle of the stack at 5000 K, held it at 3200 K for 4.5 ps, cooled it to 1400 K in 9 ps and then to 100 K, and relaxed it. r²SCAN in our DFT code at 500 eV (PAW, Γ point, dipole correction) then relaxed it for up to 12 steps, towards 0.12 eV/Å. Atoms tagged 0 stayed where the potentials put them, and those tagged 2 moved as one body. The undoped stacks' and crystalline oxides' values were calculated beforehand in our DFT code, with the same PAW files. A threshold shift is the vacuum step of a blank, which is the same stack with a layer of HfO₂, less this stack's. The learned potential is poor for open 4f shells, so it melted Y in place of Ho, and only the DFT relaxation tells the two apart. There Ho is trivalent, with its 4f electrons held in the core, so their levels are left out of the gap.", "check_against_measurements": "This method missed its check: for six elements, differences between mean shifts were 0.32 V off, where 0.25 was allowed and predicting no change gives 0.44. That supports a large change's direction, and not its size. The other quantities are unchecked. No measured shift was compared for Ho. No measured shift was compared for W.", "limits": "There is no silicon channel, gate metal or fixed charge, and the layer was put at the interface by hand. The potentials have no explicit long-range electrostatics. PET-MAD's energies favour large dipoles more than r²SCAN's do, so it probably exaggerates differences between layers. The slab's free faces can set its gap. The melt's height is fixed by an assumed volume for each oxide, which the added thickness mostly repeats.", "note": "This is one small glass. Its step scatters from glass to glass by 0.6 to 1.2 V, depending on the layer, so only the mean of many is a prediction. A state's shares are as our DFT code divides it among the atoms, and another division would give other shares.", "caution": "Some of these results are doubtful; see the notes after them.", "zero_of_the_shifts": "The blank only adds HfO₂ to HfO₂, which should shift nothing, yet its vacuum step lies 0.26 ± 0.05 V from that of the stack with no layer, for an unknown cause. So the zero of these shifts is unsure by about that much, and those from the blank were mostly more negative than the measured ones. This layer's mean shift is negative from the blank and positive from the stack with no layer, so the calculation doesn't show which way it moves a threshold.", "threshold_shift_of_all_cells_V": {"mean": -0.226, "standard_error": 0.082, "cells": 126, "mean_from_the_stack_with_no_layer": 0.037}, "r2SCAN": {"vacuum_step_hafnia_less_silica_eV": -0.195, "slab_gap_eV": 3.319, "highest_filled_state_shares": {"Si": 0.0, "O": 0.96, "Hf": 0.04, "W": 0.0, "Ho": 0.0}, "lowest_empty_state_shares": {"Si": 0.01, "O": 0.39, "Hf": 0.05, "W": 0.54, "Ho": 0.01}, "threshold_shift_V": -1.78, "largest_force_left_eV_per_angstrom": 0.078, "dopants": {"Ho": {"effective_coordination_number": 5.62, "oxygen_bond_angstrom": 2.234, "share_of_its_oxygens_on_Si": 0.33, "share_of_its_oxygens_on_Hf": 0.43}, "W": {"effective_coordination_number": 4.52, "oxygen_bond_angstrom": 1.819, "share_of_its_oxygens_on_Si": 0.16, "share_of_its_oxygens_on_Hf": 0.47}}, "Si_O_Si_bridges": 44, "oxygens_on_one_Si": 8, "O_O_bonds": 0}, "structure_from_the_learned_potentials": {"cell_angstrom": [10.5, 10.5, 30.0], "elements": "Si Si O O O Si O Si Si O O Si O O Si O O O O O O Si O O Si Si Si Si O O O Si O O O O Si O Si O O O O O Si O O O Si O O Si O Si O O Si O O O Si O Si O O O O O Si O Si O O O O Hf O Hf O Hf O O Hf O Hf Hf O O Hf O O O Hf O Hf O Hf O O O Hf O Hf O Hf Hf O Hf O O O O O O O O O O O O Hf O O O O Hf Hf O O Hf O O O Hf Hf Hf O Hf O O Hf O O O W W O O O W Ho O O O O Ho O W O O Ho O O O O Ho O O O O", "tags": "01101100010001111011011010111101100111011111110010010011101000001100010021211111222212222112121221111122111221211121212122121212122221222111221111111111111111111111111111", "positions_angstrom": [[5.265, 9.789, 6.263], [7.592, 5.785, 9.366], [9.216, 4.641, 13.324], [4.364, 3.748, 6.668], [8.501, 4.952, 10.44], [0.082, 3.826, 13.094], [2.082, 4.79, 7.319], [4.171, 7.804, 8.277], [0.012, 1.104, 6.99], [3.488, 9.399, 11.9], [4.382, 6.175, 7.996], [0.307, 8.926, 5.999], [2.952, 1.602, 7.473], [6.559, 0.73, 12.807], [7.999, 8.439, 10.782], [4.571, 10.378, 14.31], [4.16, 4.964, 13.463], [5.263, 8.869, 7.641], [8.953, 1.101, 16.736], [7.06, 9.787, 10.651], [6.665, 4.502, 8.789], [3.545, 7.897, 11.34], [1.799, 2.935, 9.198], [0.81, 10.486, 6.102], [9.799, 10.041, 12.415], [8.231, 9.89, 6.236], [1.697, 5.792, 11.746], [4.39, 5.097, 11.88], [1.298, 4.985, 13.135], [0.815, 10.028, 11.761], [0.596, 0.721, 8.488], [6.178, 10.338, 14.122], [10.453, 3.412, 11.5], [3.448, 6.298, 5.627], [4.139, 8.991, 5.337], [4.684, 6.822, 11.851], [2.344, 0.049, 11.594], [6.973, 2.111, 10.538], [2.056, 1.378, 8.806], [2.142, 7.321, 11.913], [9.281, 8.378, 9.781], [8.868, 8.634, 12.176], [7.119, 7.094, 10.331], [3.701, 2.288, 14.862], [10.052, 4.568, 10.378], [2.704, 1.14, 12.736], [1.498, 8.148, 5.208], [10.365, 4.466, 8.795], [7.357, 0.754, 11.381], [6.758, 9.815, 5.577], [2.825, 8.132, 7.418], [6.077, 3.267, 9.766], [8.307, 6.558, 8.088], [2.994, 7.885, 5.81], [3.822, 8.05, 9.789], [2.654, 0.594, 10.091], [3.324, 0.912, 14.237], [8.932, 0.849, 6.627], [6.57, 8.762, 13.98], [9.318, 9.075, 5.309], [3.603, 5.219, 6.888], [0.397, 2.699, 6.88], [4.455, 2.186, 7.275], [5.073, 0.924, 6.438], [5.343, 4.118, 10.992], [0.397, 5.867, 10.836], [5.297, 2.321, 8.674], [10.45, 8.149, 7.417], [1.056, 3.74, 7.988], [2.951, 5.003, 11.096], [9.045, 8.014, 8.246], [8.076, 9.159, 7.669], [2.116, 5.81, 24.733], [0.321, 7.513, 19.092], [9.111, 5.81, 24.729], [9.134, 8.618, 19.441], [5.528, 4.235, 17.327], [3.91, 6.043, 20.71], [9.282, 3.886, 17.225], [7.355, 0.902, 20.76], [9.104, 3.001, 24.789], [2.11, 0.56, 24.739], [0.362, 1.852, 24.367], [0.366, 0.598, 22.783], [5.579, 3.378, 19.339], [9.118, 9.689, 23.269], [9.116, 0.561, 24.74], [0.362, 3.324, 22.98], [3.863, 7.1, 24.365], [2.037, 1.898, 20.708], [7.371, 7.489, 19.134], [5.613, 8.25, 24.792], [7.366, 6.084, 20.67], [5.609, 0.559, 24.725], [1.946, 8.817, 19.405], [7.371, 0.593, 22.783], [2.114, 4.437, 23.261], [7.352, 4.55, 19.291], [2.169, 4.77, 21.135], [0.168, 2.165, 18.72], [0.292, 0.886, 20.599], [5.684, 9.959, 21.094], [9.109, 4.435, 23.263], [7.349, 5.846, 22.783], [0.42, 6.106, 20.67], [3.83, 0.837, 20.615], [9.789, 10.182, 13.986], [5.606, 4.44, 23.265], [2.116, 3.002, 24.79], [9.117, 7.221, 20.93], [2.113, 8.252, 24.791], [8.467, 6.554, 15.473], [1.989, 9.949, 21.126], [0.307, 10.017, 19.13], [7.368, 8.57, 22.98], [9.016, 2.052, 20.649], [5.609, 5.808, 24.743], [9.14, 9.952, 21.134], [3.851, 0.591, 22.778], [7.024, 1.805, 18.531], [5.614, 9.681, 23.262], [5.606, 3.0, 24.79], [7.258, 3.834, 15.301], [3.864, 8.566, 22.972], [7.503, 10.041, 19.283], [3.858, 1.85, 24.359], [10.394, 2.507, 16.63], [3.86, 3.314, 22.964], [5.549, 4.658, 21.084], [7.363, 7.099, 24.367], [0.366, 8.57, 22.97], [0.368, 5.847, 22.778], [7.356, 3.32, 22.97], [9.202, 3.651, 19.27], [0.366, 7.104, 24.361], [2.115, 9.688, 23.263], [3.868, 5.843, 22.781], [5.694, 8.742, 19.39], [9.145, 4.741, 21.123], [5.574, 7.241, 20.903], [7.359, 1.854, 24.361], [9.118, 8.25, 24.792], [2.283, 7.264, 20.64], [4.44, 7.168, 18.622], [1.946, 8.826, 15.611], [7.402, 0.281, 17.405], [0.345, 4.787, 19.214], [7.027, 0.261, 15.442], [3.22, 5.649, 16.352], [7.903, 5.184, 14.481], [5.106, 7.115, 14.165], [5.685, 2.001, 20.884], [8.963, 0.732, 11.645], [0.354, 8.14, 15.444], [5.841, 9.794, 17.49], [2.112, 3.392, 19.071], [6.691, 5.835, 13.369], [4.672, 5.798, 17.345], [0.445, 2.957, 14.391], [2.116, 0.087, 15.075], [2.58, 4.015, 14.964], [8.524, 9.213, 17.31], [2.371, 8.72, 17.307], [3.054, 7.852, 14.651], [3.998, 2.126, 19.034], [8.651, 8.775, 15.16], [3.815, 9.73, 19.359], [5.718, 6.726, 16.214], [1.745, 3.265, 16.833], [3.932, 4.798, 19.068]]}, "structure_after_r2SCAN": {"cell_angstrom": [10.5, 10.5, 30.0], "elements": "Si Si O O O Si O Si Si O O Si O O Si O O O O O O Si O O Si Si Si Si O O O Si O O O O Si O Si O O O O O Si O O O Si O O Si O Si O O Si O O O Si O Si O O O O O Si O Si O O O O Hf O Hf O Hf O O Hf O Hf Hf O O Hf O O O Hf O Hf O Hf O O O Hf O Hf O Hf Hf O Hf O O O O O O O O O O O O Hf O O O O Hf Hf O O Hf O O O Hf Hf Hf O Hf O O Hf O O O W W O O O W Ho O O O O Ho O W O O Ho O O O O Ho O O O O", "tags": "01101100010001111011011010111101100111011111110010010011101000001100010021211111222212222112121221111122111221211121212122121212122221222111221111111111111111111111111111", "positions_angstrom": [[5.265, 9.789, 6.263], [7.604, 5.784, 9.372], [9.252, 4.506, 13.435], [4.364, 3.748, 6.668], [8.524, 4.957, 10.439], [0.175, 3.85, 13.11], [2.082, 4.79, 7.319], [4.171, 7.804, 8.277], [0.012, 1.104, 6.99], [3.56, 9.446, 11.884], [4.382, 6.175, 7.996], [0.307, 8.926, 5.999], [2.952, 1.602, 7.473], [6.643, 0.825, 12.719], [8.046, 8.452, 10.785], [4.67, 10.536, 14.246], [4.29, 5.064, 13.443], [5.263, 8.869, 7.641], [9.104, 1.319, 16.674], [7.108, 9.796, 10.624], [6.665, 4.502, 8.789], [3.582, 7.945, 11.331], [1.802, 2.935, 9.195], [0.81, 10.486, 6.102], [9.856, 10.095, 12.368], [8.231, 9.89, 6.236], [1.726, 5.846, 11.726], [4.446, 5.154, 11.855], [1.324, 5.082, 13.129], [0.894, 10.064, 11.768], [0.596, 0.721, 8.488], [6.276, 10.488, 14.069], [10.521, 3.464, 11.51], [3.448, 6.298, 5.627], [4.139, 8.991, 5.337], [4.738, 6.871, 11.797], [2.416, 0.092, 11.579], [7.041, 2.131, 10.459], [2.056, 1.378, 8.806], [2.176, 7.371, 11.881], [9.314, 8.379, 9.769], [8.937, 8.674, 12.157], [7.161, 7.103, 10.337], [3.779, 2.436, 14.776], [10.082, 4.593, 10.384], [2.808, 1.237, 12.646], [1.498, 8.148, 5.208], [10.365, 4.466, 8.795], [7.431, 0.781, 11.304], [6.758, 9.815, 5.577], [2.825, 8.132, 7.418], [6.091, 3.27, 9.754], [8.307, 6.558, 8.088], [2.994, 7.885, 5.81], [3.815, 8.086, 9.772], [2.694, 0.592, 10.055], [3.413, 1.056, 14.161], [8.932, 0.849, 6.627], [6.678, 8.914, 13.981], [9.318, 9.075, 5.309], [3.603, 5.219, 6.888], [0.397, 2.699, 6.88], [4.455, 2.186, 7.275], [5.073, 0.924, 6.438], [5.37, 4.13, 10.982], [0.433, 5.902, 10.801], [5.297, 2.321, 8.674], [10.45, 8.149, 7.417], [1.056, 3.74, 7.988], [2.99, 5.044, 11.103], [9.045, 8.014, 8.246], [8.076, 9.159, 7.669], [2.235, 6.133, 24.583], [0.439, 7.818, 18.953], [9.231, 6.133, 24.58], [9.254, 8.915, 19.297], [5.479, 4.419, 17.174], [4.034, 6.366, 20.577], [9.435, 4.089, 17.018], [7.469, 1.198, 20.628], [9.224, 3.324, 24.639], [2.23, 0.882, 24.589], [0.482, 2.174, 24.217], [0.486, 0.921, 22.634], [5.682, 3.66, 19.2], [9.237, 10.012, 23.12], [9.236, 0.884, 24.591], [0.481, 3.647, 22.831], [3.983, 7.423, 24.215], [2.147, 2.204, 20.593], [7.483, 7.785, 19.004], [5.732, 8.573, 24.642], [7.479, 6.376, 20.515], [5.728, 0.882, 24.576], [2.068, 9.116, 19.257], [7.49, 0.916, 22.633], [2.234, 4.76, 23.112], [7.454, 4.848, 19.091], [2.279, 5.081, 20.977], [0.31, 2.461, 18.627], [0.406, 1.19, 20.453], [5.797, 10.27, 20.935], [9.228, 4.758, 23.114], [7.469, 6.169, 22.633], [0.537, 6.413, 20.516], [3.938, 1.127, 20.474], [9.797, 10.308, 13.926], [5.726, 4.763, 23.116], [2.235, 3.325, 24.64], [9.231, 7.523, 20.781], [2.233, 8.575, 24.641], [8.666, 6.663, 15.448], [2.116, 10.258, 20.97], [0.441, 10.323, 18.972], [7.487, 8.893, 22.83], [9.102, 2.363, 20.456], [5.728, 6.131, 24.594], [9.264, 10.27, 20.982], [3.971, 0.914, 22.628], [7.058, 2.067, 18.305], [5.733, 10.004, 23.112], [5.725, 3.323, 24.64], [7.159, 4.076, 15.36], [3.984, 8.889, 22.823], [7.631, 10.344, 19.136], [3.978, 2.174, 24.209], [10.586, 2.688, 16.561], [3.98, 3.637, 22.815], [5.678, 4.972, 20.929], [7.482, 7.422, 24.217], [0.486, 8.893, 22.82], [0.487, 6.17, 22.628], [7.475, 3.643, 22.821], [9.314, 3.966, 19.097], [0.486, 7.427, 24.211], [2.234, 10.011, 23.114], [3.987, 6.166, 22.632], [5.808, 9.03, 19.244], [9.247, 5.044, 20.951], [5.689, 7.56, 20.771], [7.478, 2.176, 24.211], [9.238, 8.573, 24.643], [2.406, 7.575, 20.487], [4.571, 7.438, 18.473], [2.074, 8.948, 15.467], [7.508, 0.545, 17.255], [0.452, 5.098, 19.048], [7.142, 0.535, 15.326], [3.302, 5.944, 16.196], [7.991, 5.3, 14.519], [5.252, 7.236, 14.092], [5.814, 2.31, 20.737], [9.044, 0.749, 11.522], [0.473, 8.286, 15.282], [5.978, 10.0, 17.332], [2.228, 3.709, 19.005], [6.892, 6.032, 13.325], [4.741, 6.037, 17.22], [0.674, 2.986, 14.357], [2.197, 0.221, 14.972], [2.714, 4.185, 14.926], [8.644, 9.437, 17.179], [2.493, 8.861, 17.166], [3.198, 8.02, 14.476], [4.088, 2.432, 18.921], [8.752, 8.86, 15.121], [3.932, 10.033, 19.191], [5.885, 6.876, 16.098], [1.905, 3.528, 16.78], [4.036, 5.103, 18.947]]}, "notes_on_the_results": {"known_limit": "Where our DFT code holds a lanthanide's 4f shell in the core, it uses pslibrary's PAW files with an added f projector. That projector was set by agreement with VASP, so a repeat in VASP isn't wholly independent. "}, "run_times": ["melt and quench of 2 cells with the learned potential PET-MAD, 64 runs (170 atoms): 2,266 to 6,085 s each on 4 vCPUs (AMD EPYC, Intel Xeon).", "r²SCAN relaxation in our DFT code, 127 runs (170 atoms): 151 to 2,371 s each on 16 vCPUs (AMD EPYC, Intel Xeon).", "HSE06 single point in our DFT code, 4 runs (170 atoms): 523 to 592 s each on 16 vCPUs (AMD EPYC)."]}